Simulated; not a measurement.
{"property": "capture of carriers at a defect's level", "host": "bixbyite Sc₂O₃", "formula": "Sc2O3", "space_group": "Ia-3", "defect": "N on a site of O", "symbol": "N_O", "level": "(+1/0)", "series": ["Capture at the levels of N_O in bixbyite Sc₂O₃", "Capture at the (+1/0) level of N_O in bixbyite Sc₂O₃, alone and with a neighbouring defect", "Capture at the (+1/0) level of defects on a site of O in bixbyite Sc₂O₃", "Capture at the (+1/0) level of N on an anion's site, in several hosts"], "method": "Every value is calculated by DFT, and not measured, in our plane-wave PAW DFT code. Each is under its method's name: the screened hybrid HSE06; DD-r²SCAN, which is r²SCAN with a share of 1/ε∞ = 0.235 of unscreened exact exchange; the middle-range hybrid HISS; or plain r²SCAN, whose gap is too narrow. The cell has 160 sites, on r²SCAN's lattice, with one mean-value k-point and smooth cutoffs centred on 510 eV (HSE06 and HISS) and 540 eV (DD-r²SCAN and r²SCAN). Each charge's start came from a search of many sites, shapes and spins in r²SCAN and HSE06, on an earlier build. HSE06 relaxed those starts. To find two states that a downhill path joins, one charge's structure is then given the other charge and relaxed. Each method relaxed both states at those spins, and followed each along the line through the minima, with closed shells kept unpolarised. Lower electronic states were searched for at both minima's structures, and not at the other points. The points take a looser SCF tolerance than the default, which moved a test's energy by under 0.2 meV. Where the carrier leaves its orbital on the defect, the difference of the two curves is extended as a straight line. Levels have Kumagai and Oba's correction (Phys. Rev. B 89, 195205), and count from that method's own band edges. The ions beyond the cell are added, as a second vibration that a point charge displaces, to the relaxation energies, Huang–Rhys factors, light, barriers and cross-sections. Cross-sections follow Alkauskas, Yan and Van de Walle (Phys. Rev. B 90, 075202), on each method's anharmonic curves. All take HSE06's electron–phonon coupling with the bands within 26 meV of the edge, uncorrected for the cell's charge, and a point charge's Sommerfeld factor at HSE06's harmonic mean mass. That analysis is by our own code. There is no spin–orbit coupling, dispersion term, vibrational entropy or narrowing of the gap by vibrations.", "lab_check": {"result": "This kind missed most of the marks that were set before it was compared with measurements. Only its levels passed. The figures are HSE06's, mostly for Si, Ge and GaN, and no gate oxide or silicon nitride was checked.", "levels": "Passed in HSE06 and DD-r²SCAN, and missed in the other two. 55 of 57 were found, and missed by 0.13 eV on average (10% of the gap), and by up to 0.67. DD-r²SCAN's missed by 0.13, HISS's by 0.18 and r²SCAN's by 0.28. Differences within a host missed by 0.14 eV, which is 90% of their mean size, though those over 0.2 eV had the right sign in 93% of pairs. The only three in oxides (Ga₂O₃ and ZnO) were all about 0.4 eV too shallow (34 to 71% of their depth). HSE06's gaps of GaN and AlN are 8% too narrow, and the other hybrids' 5 to 16% too wide. Oxides' gaps may be further off.", "relaxation_energies": "Missed. 20 were too large by 0.17 eV on average (53% of the measured mean), as an offset and not a factor, and the other hybrids' were larger still. In GaN about 0.07 eV of that comes from how the measured ones are defined. Changes within a host were good to 28%, and those over 0.1 eV had the right sign in 96% of pairs. Ten phonon energies were 37% too low, largely as they leave out the ions beyond the cell.", "light": "Missed. All 16 energies were too low, by 0.45 eV on average (17%; DD-r²SCAN's missed by 12% and HISS's by 11%) and by up to 1.3 in ZnO, though changes over 0.2 eV within a host all had the right sign. Ten widths in GaN were within 11% on average, but their order was unreliable.", "cross_sections": "Missed badly. 30 of 44 got a value. The 16 that release under three times their relaxation energy were off by a median factor of 10, and by up to 10⁵. The other 14 were off by a median factor of about 6,000, and by up to 10¹⁰ or more, nearly all too low, as were all 7 at attractive centres.", "barriers": "Missed. The cross-sections' own had a value for only 11, which missed by 0.02 eV on average, or as much as their size. Of the 16 classical barriers on the curves, 8 were under 0.1 eV, and the rest were 0.12 to 2.3 eV. So a high barrier or a small cross-section here doesn't show that the real capture is slow."}, "known_error": "A random sample, of 69 levels of 25 defects, was repeated in HSE06 in a cell about twice as large, at one k-point. In gaps over 2 eV the levels moved by 0.3% of the gap on average, the relaxation energies by 1.5% of their mean and the barriers by 5% of theirs. In narrower gaps those were 1.3%, 7% and 27%, the last mostly in a few cases. Cross-sections typically moved under twofold, but at worst by over 10⁵ (in Ge). By the later, fuller set of those repeats, about one in nine distances between the minima, and one in seven Huang–Rhys factors, moved by 10% or more. Searching 26 crossings in all coordinates changed their barriers by about 20% of their mean, and lowered 5 by over 0.1 eV. In a small cell, VASP's HSE06 repeated 172 sums of the two relaxation energies to 0.3% of their mean in the wider gaps, and to 0.5% in the narrower. In one more it ended in another electronic state, and was 55% higher. A barrier that rests on an extended curve is rough. Searching 61 defects again, with three times the random moves, found a lower state at 7 of their 183 stable charges (4%).", "definitions": "Q is the mass-weighted distance along the straight line from the higher charge's minimum (x = 0) to the lower's (x = 1). A charge's relaxation energy is its energy at the other's structure above its own minimum. Its phonon energy is from the cell's curvature along Q about that minimum, and its Huang–Rhys factor counts the phonons in its relaxation. A barrier on the curves is the least classical energy at which the two states meet, with the carrier at its band's edge. Tunnelling or a crossing off the line can make a real activation energy far lower, and a repulsive centre's field adds to it. Marcus's is (released − λ)²/4λ, for the mean relaxation energy λ, where the two are within twofold. A capture is inverted if it releases more than the final charge's relaxation energy. Light's energies are vertical ones, between the level and that band's edge. They're given where they lie in the gap and both charges keep the carrier on the defect, and don't show that it glows. A width is at half height, for a Gaussian. It takes one vibration along the line for all those in the cell, and so is narrower than they would give wherever soft and stiff ones both take part. A cross-section is for direct capture by many phonons alone, into one final structure, and is the coefficient over √(3kT/m), with the density-of-states mass. It leaves out capture through excited or hydrogen-like states, other vibrations, Auger capture and light, so a real one can be far larger. The carrier is taken to be in its band, though many oxides trap holes by themselves. A host's atom between the sites, with an empty site beside it, has sometimes just swung aside by about 1 Å, with its bonds whole. A small v is a vacancy.", "notes_with_values_in_HSE06_unless_they_name_another_method": ["Some of these results are doubtful; see the notes after them."], "band_gap_eV": {"HSE06": 5.71, "DD-r²SCAN": 6.71, "HISS": 6.65, "r²SCAN": 4.44}, "level_above_valence_band_eV": {"HSE06": 1.88, "DD-r²SCAN": 2.12, "HISS": 2.29, "r²SCAN": 0.96}, "distance_between_the_minima_u½Å": {"HSE06": 4.3, "DD-r²SCAN": 4.28, "HISS": 4.36, "r²SCAN": 4.17}, "longest_move_of_an_atom_Å": {"HSE06": 0.72, "DD-r²SCAN": 0.72, "HISS": 0.74, "r²SCAN": 0.7}, "part_of_each_relaxation_energy_from_ions_beyond_the_cell_eV": 0.29, "states": [{"charge": 1, "net_spin_μB": 0, "structure_in_HSE06": "One N lies 0.66 Å from a 4-fold site of O, with 1 O at 1.53 Å and 3 Sc at 2.06 to 2.24 Å. Of the host's other atoms, these have drawn apart: Sc–O from 2.16 to 3.01 Å.", "relaxation_energy_eV": {"HSE06": 2.28, "DD-r²SCAN": 2.32, "HISS": 2.55, "r²SCAN": 1.6}, "phonon_energy_meV": {"HSE06": 79, "DD-r²SCAN": 78, "HISS": 84, "r²SCAN": 71}, "Huang_Rhys_factor": {"HSE06": 28.0, "DD-r²SCAN": 29.0, "HISS": 30.0, "r²SCAN": 22.0}}, {"charge": 0, "net_spin_μB": 1, "structure_in_HSE06": "One N lies on a 4-fold site of O, with 4 Sc at 2.11 to 2.31 Å and 1 O at 2.73 Å.", "relaxation_energy_eV": {"HSE06": 3.79, "DD-r²SCAN": 4.16, "HISS": 4.32, "r²SCAN": 3.56}, "phonon_energy_meV": {"HSE06": 46, "DD-r²SCAN": 48, "HISS": 49, "r²SCAN": 45}, "Huang_Rhys_factor": {"HSE06": 79.0, "DD-r²SCAN": 84.0, "HISS": 86.0, "r²SCAN": 75.0}}], "electron_capture": {"reaction": "N_O(+1) + e⁻ → N_O(0)", "centre": "attractive", "energy_released_eV": {"HSE06": 3.83, "DD-r²SCAN": 4.59, "HISS": 4.37, "r²SCAN": 3.48}, "barrier_rests_on_an_extended_curve_in": "HSE06, DD-r²SCAN, HISS and r²SCAN", "barrier_on_the_curves_eV": {"HSE06": 0.0, "DD-r²SCAN": 0.01, "HISS": 0.01, "r²SCAN": 0.01}, "Marcus's_barrier_eV": {"HSE06": 0.05, "DD-r²SCAN": 0.14, "HISS": 0.06}, "emitted_light_eV": {"DD-r²SCAN": 0.43}, "no_cross_section": "No usable electron–phonon coupling was obtained."}, "hole_capture": {"reaction": "N_O(0) + h⁺ → N_O(+1)", "centre": "neutral", "energy_released_eV": {"HSE06": 1.88, "DD-r²SCAN": 2.12, "HISS": 2.29, "r²SCAN": 0.96}, "barrier_on_the_curves_eV": {"HSE06": 0.08, "DD-r²SCAN": 0.02, "HISS": 0.03}, "Marcus's_barrier_eV": {"HSE06": 0.11, "DD-r²SCAN": 0.1, "HISS": 0.1}, "absorbed_light_that_frees_the_carrier_eV": {"HSE06": 5.67, "DD-r²SCAN": 6.28, "HISS": 6.6}, "doubts_on_the_cross_section": "The coupling was taken at a minimum beyond the stretch over which the curves follow one orbital, so it may be another orbital's. A value over 6.2e-15 cm² passes what s-wave scattering allows at 300 K, so it only shows that the capture is very fast.", "direct_multiphonon_cross_section_at_300_K_cm²": {"HSE06": 6.1e-15, "DD-r²SCAN": 3.2e-14, "HISS": 2.3e-14, "r²SCAN": 1.1e-17}, "its_range_among_the_hybrids_in_decades": 0.7, "in_HSE06": {"coupling_eV_per_u½Å": 0.017, "coupling_taken_at": "N_O(+1)", "Sommerfeld_factor_at_300_K": 1.0, "coefficient_at_300_K_cm³_per_s": 2.7e-08, "cross_section_cm²": {"150 K": 6.1e-15, "450 K": 6.8e-15}, "its_activation_energy_near_300_K_eV": 0.01}}, "agreement_between_methods": {"the_level_lies": {"in the gap's lower half": "HSE06, DD-r²SCAN, HISS and r²SCAN"}, "the_lower_barrier_on_the_curves_is": {"the electron's": "HSE06 and r²SCAN", "neither, within 0.05 eV or both too high": "DD-r²SCAN and HISS"}, "the_electron's_capture_is": {"inverted": "HSE06, DD-r²SCAN and HISS", "not inverted": "r²SCAN"}, "the_hole's_capture_is": {"not inverted": "HSE06, DD-r²SCAN, HISS and r²SCAN"}, "range_of_λ_among_the_hybrids_as_percent_of_its_mean": 12}, "atoms_in_HSE06": {"orbital_that_takes_the_carrier": "By Löwdin's projections at x = 0.43 and one k-point, which can make like atoms differ, it has 52% on N1 (mostly p) and 23% on O1 (mostly p), and 1% on the half of the atoms that is furthest from the defect.", "bonds_and_near_distances_that_change_most_Å_from_+1_to_0": ["O1–N1 1.533 → 2.730", "Sc7–O1 3.011 → 2.162", "Sc4–N1 2.893 → 2.311", "O1–Sc6 2.298 → 2.116", "Sc5–O1 2.282 → 2.120", "Sc7–O4 1.970 → 2.081"], "columns": "atom | place at x = 0, in Å from the defect's middle | move to x = 1, in Å | moments at x = 0 and 1, in μB | Bader charges likewise", "nearest_atoms": ["N1 | 0.00 0.00 0.00 | -0.36 -0.37 -0.16 | 0.00 0.71 | -1.07 -1.36", "O1 | 1.03 1.14 0.03 | 0.45 0.51 -0.24 | 0.00 0.04 | -1.03 -1.42", "Sc1 | 0.52 0.57 -1.91 | 0.03 0.04 0.12 | 0.00 0.01 | 2.06 2.10", "Sc2 | 0.59 -1.84 1.12 | -0.07 -0.05 -0.01 | 0.00 0.02 | 2.13 2.13", "Sc3 | -1.90 0.31 1.14 | -0.05 -0.05 -0.01 | 0.00 0.01 | 2.13 2.11", "Sc4 | -1.61 -1.92 -1.45 | 0.03 0.03 0.05 | 0.00 0.07 | 2.12 2.12", "O2 | -2.97 -0.90 -0.29 | -0.09 -0.03 -0.01 | 0.00 0.03 | -1.44 -1.42", "Sc5 | 0.47 3.04 1.14 | 0.07 -0.01 -0.06 | 0.00 0.00 | 2.15 2.15", "Sc6 | 3.01 0.87 1.16 | -0.02 0.07 -0.08 | 0.00 0.00 | 2.15 2.14", "Sc7 | 2.72 3.13 -1.47 | -0.07 -0.08 0.09 | 0.00 0.00 | 2.12 2.14", "O3 | 4.03 2.06 -0.29 | 0.14 0.04 -0.02 | 0.00 0.00 | -1.45 -1.43", "O4 | 4.18 4.01 -2.45 | -0.01 -0.02 0.01 | 0.00 0.00 | -1.41 -1.43"]}, "curves_in_HSE06": {"columns": "x | Q in u½Å | the cell's energy in eV above its own minimum, of N_O(+1) | of N_O(0). Brackets mark a point that the curve leaves out, as one charge's electrons are changing their state there or before it, and a dash one that wasn't obtained.", "points": ["-0.32 | -1.39 | 2.681 | –", "-0.26 | -1.12 | 1.460 | –", "-0.19 | -0.81 | 0.629 | –", "-0.14 | -0.60 | 0.307 | (4.156)", "0.00 | 0.00 | 0.000 | (3.506)", "0.14 | 0.61 | 0.172 | 2.728", "0.29 | 1.23 | 0.519 | 1.880", "0.43 | 1.84 | 0.895 | 1.194", "0.57 | 2.46 | 1.236 | 0.685", "0.71 | 3.07 | 1.522 | 0.319", "0.86 | 3.69 | 1.763 | 0.086", "1.00 | 4.30 | 1.989 | 0.000", "1.19 | 5.10 | 2.384 | 0.184", "1.33 | 5.71 | 2.924 | 0.648", "1.46 | 6.28 | 3.763 | 1.456", "1.58 | 6.80 | (4.981) | 2.666"]}, "host_crystal": {"primitive_cell_Å": ["4.9169 4.9169 4.9169", "4.9169 -4.9169 -4.9169", "-4.9169 4.9169 -4.9169"], "supercell_matrix": [[1, 2, 1], [-2, -1, -1], [-1, 0, 1]], "nearest_image_Å": 13.9, "means_over_directions_in_r²SCAN": {"optical_permittivity": 4.26, "static_permittivity": 15.6, "mean_longitudinal_optical_phonon_meV": 87}, "masses_of_one_band_and_valley_in_HSE06": {"electron": {"density_of_states": 1.1, "harmonic_mean": 1.1}, "hole": {"density_of_states": 6.8, "harmonic_mean": 1.6}}}, "notes_on_the_results": {"notes_with_values_in_HSE06_unless_they_name_another_method": ["At the other charge's structure N_O(+1) has a lower electronic state than the one whose values are given: by 0.69 eV in HSE06 (net spin 2 μB), 0.67 eV in DD-r²SCAN (net spin 0 μB), 0.96 eV in HISS (net spin 2 μB) and 0.49 eV in r²SCAN (net spin 2 μB).", "In HSE06, DD-r²SCAN, HISS and r²SCAN the carrier changes its orbital on the defect between the minima. The curves keep to one orbital, so barriers beyond that change are less sure.", "In HSE06, DD-r²SCAN, HISS and r²SCAN an atom moves by over 0.6 Å, so one straight vibration describes the change only roughly."]}, "run_times": ["HSE06 relaxation and search for lower electronic states in our DFT code, 3 runs (160 atoms): 28 to 44 s each on one H100.", "HSE06 in our DFT code: both charges' relaxations, the points of both curves, and the searches for lower electronic states (160 atoms): 300 s on one H100.", "HSE06 relaxation of the perfect supercell, and band edges in the primitive cell, in our DFT code (160 atoms): 14 s on one H100.", "HSE06 electron–phonon couplings with the band edges in our DFT code (160 atoms): 68 s on one H100.", "DD-r²SCAN in our DFT code: both charges' relaxations, the points of both curves, and the searches for lower electronic states (160 atoms): 409 s on one H100.", "DD-r²SCAN relaxation of the perfect supercell, and band edges in the primitive cell, in our DFT code (160 atoms): 17 s on one H100.", "HISS in our DFT code: both charges' relaxations, the points of both curves, and the searches for lower electronic states (160 atoms): 367 s on one H100.", "HISS relaxation of the perfect supercell, and band edges in the primitive cell, in our DFT code (160 atoms): 27 s on one H100.", "r²SCAN in our DFT code: both charges' relaxations, the points of both curves, and the searches for lower electronic states (160 atoms): 1,349 s on 32 vCPUs (Intel Xeon 6975P-C).", "r²SCAN relaxation of the perfect supercell, and band edges in the primitive cell, in our DFT code (160 atoms): 42 s on 32 vCPUs (AMD EPYC)."]}